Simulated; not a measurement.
{"formula": "BiAlBr6", "space_group": "P-1", "property": "infrared spectrum", "method": {"name": "r²SCAN+rVV10, from the harmonic vibrations at Γ and the Born charges, with the response to a field in r²SCAN", "program": "dft", "known_error": "In our tests of r²SCAN on 200 measured infrared and Raman lines of 41 crystals, half of the frequencies were within 1.6% and nine in ten within 7%, soft ones worst, but no intensity was compared with a measurement."}, "notes": ["By symmetry, the optical modes are 24Ag, seen in Raman spectra alone; and 21Au, seen in infrared spectra alone.", "Only a few kinds of bond are examined in naming a mode's motion, so it may also stretch others.", "The lines are at their harmonic, transverse frequencies. Stability away from Γ wasn't calculated. Intensities are areas, averaged over directions and for a mole of the formula as it's written. A relative one has the largest as 100, and is null where symmetry forbids the line. Only the main shares of the kinetic energy are given.", "The values leave out spin–orbit coupling.", "The remaining notes are on the crystal's structure and ground state.", "Without spin–orbit coupling, the gap in r²SCAN+rVV10 of a compound of Pb, Bi or Po can be far wider than the real one, as it is in PbTe and Bi₂Te₃.", "With spin–orbit coupling a gap in r²SCAN+rVV10 is usually too narrow, so it needn't be nearer the real one than the gap without."], "values": {"infrared_active_lines": 21, "strongest_line_cm-1": 378, "its_intensity_km_per_mol": 352, "total_intensity_km_per_mol": 1371, "highest_polar_longitudinal_frequency_cm-1": 442, "lines": [{"frequency_cm-1": 27, "symmetry": "Ag", "relative_intensity": null, "raman_active": true, "kinetic_energy": "Br 62%, Bi 37%"}, {"frequency_cm-1": 28, "symmetry": "Au", "relative_intensity": 0, "raman_active": false, "kinetic_energy": "Br 89%", "motion": "turns AlBr₄ groups"}, {"frequency_cm-1": 38, "symmetry": "Ag", "relative_intensity": null, "raman_active": true, "kinetic_energy": "Br 53%, Bi 46%"}, {"frequency_cm-1": 40, "symmetry": "Au", "relative_intensity": 3, "raman_active": false, "kinetic_energy": "Br 83%"}, {"frequency_cm-1": 41, "symmetry": "Ag", "relative_intensity": null, "raman_active": true, "kinetic_energy": "Br 92%", "motion": "turns AlBr₄ groups"}, {"frequency_cm-1": 46, "symmetry": "Ag", "relative_intensity": null, "raman_active": true, "kinetic_energy": "Br 69%, Bi 24%"}, {"frequency_cm-1": 48, "symmetry": "Ag", "relative_intensity": null, "raman_active": true, "kinetic_energy": "Br 81%"}, {"frequency_cm-1": 50, "symmetry": "Au", "relative_intensity": 10, "raman_active": false, "kinetic_energy": "Br 67%, Bi 32%"}, {"frequency_cm-1": 52, "symmetry": "Ag", "relative_intensity": null, "raman_active": true, "kinetic_energy": "Br 78%, Bi 21%"}, {"frequency_cm-1": 57, "symmetry": "Au", "relative_intensity": 7, "raman_active": false, "kinetic_energy": "Br 78%, Bi 19%"}, {"frequency_cm-1": 57, "symmetry": "Ag", "relative_intensity": null, "raman_active": true, "kinetic_energy": "Br 94%"}, {"frequency_cm-1": 60, "symmetry": "Au", "relative_intensity": 3, "raman_active": false, "kinetic_energy": "Br 82%"}, {"frequency_cm-1": 66, "symmetry": "Au", "relative_intensity": 3, "raman_active": false, "kinetic_energy": "Br 89%"}, {"frequency_cm-1": 66, "symmetry": "Ag", "relative_intensity": null, "raman_active": true, "kinetic_energy": "Br 73%, Bi 22%"}, {"frequency_cm-1": 67, "symmetry": "Au", "relative_intensity": 1, "raman_active": false, "kinetic_energy": "Br 95%"}, {"frequency_cm-1": 68, "symmetry": "Ag", "relative_intensity": null, "raman_active": true, "kinetic_energy": "Br 87%"}, {"frequency_cm-1": 70, "symmetry": "Au", "relative_intensity": 4, "raman_active": false, "kinetic_energy": "Br 72%, Bi 25%"}, {"frequency_cm-1": 74, "symmetry": "Ag", "relative_intensity": null, "raman_active": true, "kinetic_energy": "Br 88%"}, {"frequency_cm-1": 78, "symmetry": "Ag", "relative_intensity": null, "raman_active": true, "kinetic_energy": "Br 91%"}, {"frequency_cm-1": 86, "symmetry": "Au", "relative_intensity": 5, "raman_active": false, "kinetic_energy": "Br 92%"}, {"frequency_cm-1": 88, "symmetry": "Ag", "relative_intensity": null, "raman_active": true, "kinetic_energy": "Br 77%, Bi 22%"}, {"frequency_cm-1": 89, "symmetry": "Au", "relative_intensity": 8, "raman_active": false, "kinetic_energy": "Br 97%"}, {"frequency_cm-1": 92, "symmetry": "Ag", "relative_intensity": null, "raman_active": true, "kinetic_energy": "Br 74%, Bi 24%"}, {"frequency_cm-1": 96, "symmetry": "Au", "relative_intensity": 16, "raman_active": false, "kinetic_energy": "Br 94%", "motion": "bends AlBr₄ groups"}, {"frequency_cm-1": 102, "symmetry": "Ag", "relative_intensity": null, "raman_active": true, "kinetic_energy": "Br 96%", "motion": "bends AlBr₄ groups"}, {"frequency_cm-1": 108, "symmetry": "Ag", "relative_intensity": null, "raman_active": true, "kinetic_energy": "Br 92%", "motion": "bends AlBr₄ groups"}, {"frequency_cm-1": 109, "symmetry": "Au", "relative_intensity": 3, "raman_active": false, "kinetic_energy": "Br 88%", "motion": "bends AlBr₄ groups"}, {"frequency_cm-1": 113, "symmetry": "Ag", "relative_intensity": null, "raman_active": true, "kinetic_energy": "Br 92%", "motion": "bends AlBr₄ groups"}, {"frequency_cm-1": 115, "symmetry": "Au", "relative_intensity": 4, "raman_active": false, "kinetic_energy": "Br 91%", "motion": "bends AlBr₄ groups"}, {"frequency_cm-1": 126, "symmetry": "Ag", "relative_intensity": null, "raman_active": true, "kinetic_energy": "Br 96%", "motion": "bends AlBr₄ groups"}, {"frequency_cm-1": 130, "symmetry": "Au", "relative_intensity": 5, "raman_active": false, "kinetic_energy": "Br 95%", "motion": "bends AlBr₄ groups"}, {"frequency_cm-1": 131, "symmetry": "Ag", "relative_intensity": null, "raman_active": true, "kinetic_energy": "Br 94%", "motion": "stretches Bi–Br"}, {"frequency_cm-1": 141, "symmetry": "Au", "relative_intensity": 22, "raman_active": false, "kinetic_energy": "Br 84%, Bi 15%", "motion": "stretches Bi–Br"}, {"frequency_cm-1": 153, "symmetry": "Au", "relative_intensity": 23, "raman_active": false, "kinetic_energy": "Br 73%, Bi 27%", "motion": "stretches Bi–Br"}, {"frequency_cm-1": 161, "symmetry": "Ag", "relative_intensity": null, "raman_active": true, "kinetic_energy": "Br 80%, Bi 20%", "motion": "stretches Bi–Br"}, {"frequency_cm-1": 206, "symmetry": "Ag", "relative_intensity": null, "raman_active": true, "kinetic_energy": "Br 86%", "motion": "stretches Bi–Br"}, {"frequency_cm-1": 206, "symmetry": "Au", "relative_intensity": 17, "raman_active": false, "kinetic_energy": "Br 85%", "motion": "stretches Bi–Br"}, {"frequency_cm-1": 210, "symmetry": "Au", "relative_intensity": 11, "raman_active": false, "kinetic_energy": "Br 91%", "motion": "stretches Al–Br symmetrically"}, {"frequency_cm-1": 211, "symmetry": "Ag", "relative_intensity": null, "raman_active": true, "kinetic_energy": "Br 89%", "motion": "stretches Al–Br symmetrically"}, {"frequency_cm-1": 372, "symmetry": "Ag", "relative_intensity": null, "raman_active": true, "kinetic_energy": "Al 82%, Br 17%", "motion": "stretches Al–Br antisymmetrically"}, {"frequency_cm-1": 373, "symmetry": "Au", "relative_intensity": 69, "raman_active": false, "kinetic_energy": "Al 81%, Br 19%", "motion": "stretches Al–Br antisymmetrically"}, {"frequency_cm-1": 377, "symmetry": "Ag", "relative_intensity": null, "raman_active": true, "kinetic_energy": "Al 81%, Br 19%", "motion": "stretches Al–Br antisymmetrically"}, {"frequency_cm-1": 378, "symmetry": "Au", "relative_intensity": 100, "raman_active": false, "kinetic_energy": "Al 82%, Br 18%", "motion": "stretches Al–Br antisymmetrically"}, {"frequency_cm-1": 425, "symmetry": "Au", "relative_intensity": 75, "raman_active": false, "kinetic_energy": "Al 83%, Br 17%", "motion": "stretches Al–Br antisymmetrically"}, {"frequency_cm-1": 426, "symmetry": "Ag", "relative_intensity": null, "raman_active": true, "kinetic_energy": "Al 83%, Br 17%", "motion": "stretches Al–Br antisymmetrically"}]}, "structure": {"cell": {"a": 7.604, "b": 7.715, "c": 9.662, "alpha": 103.99, "beta": 102.38, "gamma": 100.58}, "sites": [["Bi", "2i", 0.0196, 0.1968, 0.2075], ["Al", "2i", 0.2253, 0.3198, 0.6563], ["Br", "2i", 0.0869, 0.7588, 0.4597], ["Br", "2i", 0.2033, 0.9328, 0.0936], ["Br", "2i", 0.2102, 0.469, 0.1444], ["Br", "2i", 0.3194, 0.6314, 0.7926], ["Br", "2i", 0.3186, 0.1559, 0.8154], ["Br", "2i", 0.3672, 0.2589, 0.464]], "relaxed_in": "r²SCAN+rVV10", "starting_structure": "a measured one from the Crystallography Open Database"}, "ground_state": {"method": "r²SCAN+rVV10", "program": "dft", "energy_above_hull_meV_per_atom": 1, "magnetic_order": "none"}, "notes_on_the_results": {"notes": ["The Born charges, as means over directions and each element's atoms, are 3.89 for Bi, 2.58 for Al and −1.08 for Br. A line's dipole needn't follow from the mean Born charges, since their principal values run from 1.57 to 3.20 for Al and from −2.46 to −0.25 for Br."]}, "run_times": {"this_property": ["r²SCAN+rVV10 finite-difference Γ-point phonons with their ground state (16 atoms, 18 k-points): 2.5 min on 16 vCPUs (AMD EPYC).", "r²SCAN DFPT permittivity and Born charges with their ground state (16 atoms, 18 k-points, further k-points of its own for the field's response): 40 s on 16 vCPUs (AMD EPYC).", "Together these used 51 vCPU-minutes."]}}